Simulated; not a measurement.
{"formula": "Ba2Au5In3", "space_group": "P-4m2", "property": "plasma frequency and Fermi velocity", "method": {"name": "r²SCAN", "program": "The DFT code and BoltzTraP2 26.3.1", "known_error": "In our tests on 28 metals, its plasma frequencies missed the measured ones by 13% in the median and were mostly too high, most of all in the magnets Fe and FeSn, at 1.7 and 2.6 times the measured."}, "notes": ["BoltzTraP2 interpolated the bands from 528 irreducible k-points. The sums over the Fermi surface are at 300 K, without spin–orbit coupling. The plasma frequency is Drude's, unscreened. All electrons are taken to have one mean free path λ, which isn't calculated. Correlations that make electrons heavier are left out."], "values": {"plasma_frequency_eV": 4.25, "rms_fermi_velocity_1e5_m_per_s": 7.36, "resistivity_times_mean_free_path_1e-16_ohm_m2": 21.6, "lowest_plasma_frequency_eV": 2.28, "highest_plasma_frequency_eV": 4.95, "resistivity_times_mean_free_path_along_best_axis_1e-16_ohm_m2": 16.4, "resistivity_times_mean_free_path_along_worst_axis_1e-16_ohm_m2": 58.6}, "structure": {"cell": {"a": 4.749, "c": 11.6}, "sites": [["Ba", "2g", 0, 0.5, 0.2209], ["Au", "1a", 0, 0, 0], ["Au", "1b", 0.5, 0.5, 0], ["Au", "1c", 0.5, 0.5, 0.5], ["Au", "2g", 0, 0.5, 0.8685], ["In", "1d", 0, 0, 0.5], ["In", "2g", 0, 0.5, 0.6369]], "relaxed_in": "r²SCAN", "starting_structure": "a calculated one from the Alexandria database"}, "ground_state": {"method": "r²SCAN", "program": "dft", "energy_above_hull_meV_per_atom": 87, "magnetic_order": "none"}, "notes_on_the_results": {"notes": ["The plasma frequency is 4.95 eV in the ab plane and 2.28 along c, with a root mean square of 4.25. On their own k-mesh, these sums have 0.33 states per eV and atom at the Fermi level.", "The resistivity times λ is 16.4 × 10⁻¹⁶ Ω m² in the ab plane and 58.6 along c, with a harmonic mean of 21.6.", "The remaining notes are on the crystal's structure and ground state.", "Another structure of this formula, one from Alexandria in space group Ibam, lies 63 meV per atom below the crystal."]}, "run_times": {"this_property": ["r²SCAN single point with band energies (10 atoms, 196 k-points, bands at 40 k-points): 52 s on 4 vCPUs (Intel Xeon).", "r²SCAN single point with band energies, 6 runs (10 atoms, 196 k-points): from 21 s (bands at 90 k-points) to 92 s (bands at 320 k-points) on 16 vCPUs, summing to 4.8 min.", "BoltzTraP2, band interpolation and Boltzmann transport, 4 runs (10 atoms, 6 bands): from 5 s (40 irreducible k-points) to 9 s (528 irreducible k-points) on 4 vCPUs (AMD EPYC), summing to 27 s.", "Together these used 82 vCPU-minutes."]}}